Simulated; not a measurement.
{"formula": "Sr3Cu2O5", "space_group": "Immm", "property": "altermagnetism and spin splitting", "method": {"name": "r²SCAN", "program": "dft", "known_error": "Its classing of a given order agreed with a second analysis for all 137 antiferromagnets in our tests, so it is as sure as the calculated order and structure."}, "notes": ["The remaining notes are on the crystal's structure and ground state.", "r²SCAN can choose the wrong magnetic order, or give one to a crystal that really has none."], "caution": "The crystal's structure or ground state is in some doubt; see the notes after the results.", "structure": {"cell": {"a": 3.483, "b": 3.918, "c": 20.451}, "sites": [["Sr", "2a", 0, 0, 0], ["Sr", "4i", 0, 0, 0.186], ["Cu", "4i", 0, 0, 0.4043], ["O", "2c", 0.5, 0.5, 0], ["O", "4i", 0, 0, 0.309], ["O", "4j", 0.5, 0, 0.0954]], "relaxed_in": "r²SCAN", "starting_structure": "a calculated one, made by putting other elements into a structure from the Materials Project or the Crystallography Open Database and relaxing it with the learned potential PET-OMat"}, "values": {"is_altermagnet": false, "largest_spin_moment_within_a_sphere_μB": 0.47}, "ground_state": {"method": "r²SCAN", "program": "dft", "energy_above_hull_meV_per_atom": 3, "magnetic_order": "antiferromagnetic"}, "notes_on_the_results": {"notes": ["In the calculated order, spins are opposed in all of the Cu–Cu pairs at 3.48 Å and in all at 3.92 Å. The real crystal's pattern can be another.", "It isn't an altermagnet, since a translation takes one spin's atoms to the other's, which makes the two spins' bands the same at every k-point. None of the orders that were searched is one.", "The remaining notes are on the crystal's structure and ground state.", "Without a U, the gap in r²SCAN of a compound with moments on an open d shell can be several times too narrow."]}}